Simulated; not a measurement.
{"formula": "Tm3Ru4Ge13", "space_group": "Pm-3n", "property": "electric field gradients and quadrupole couplings", "method": {"name": "r²SCAN", "program": "our DFT code", "known_error": "In our tests on 74 crystals, 83 quadrupole couplings of various elements lay typically 10% from the measured ones, and within 25% four times in five, though small ones can be far off."}, "notes": ["The gradients are for atoms at rest. Vzz is the tensor's principal value of largest size. A coupling is the size of eQVzz/h, for the isotope's tabulated quadrupole moment Q (Stone, IAEA, INDC(NDS)-0833, 2021). A site's number counts its element's sites in the structure's order.", "In our tests on five metals of lanthanides with 4f in the core, each relaxed in both codes, our DFT code's and VASP's gradients at atoms other than the lanthanide and Pt differed by up to a quarter, and small ones and their asymmetries by more.", "Any hyperfine field from the 4f moments of Tm is left out.", "The remaining notes are on the crystal's structure and ground state.", "Tm is calculated as trivalent, with its 4f electrons held in the core, so their moment and levels are left out. Its PAW file is pslibrary's, regenerated with an added f projector that was set by agreement with VASP."], "caution": "Some of these results are doubtful; see the notes after them.", "values": {"sites": {"Tm": {"Vzz_1e21_V_per_m2": null}, "Ru": {"Vzz_1e21_V_per_m2": 1.94, "asymmetry": 0.0, "isotope": "101Ru", "quadrupole_coupling_size_MHz": 21.5, "highest_NQR_line_MHz": 6.46}, "Ge1": {"Vzz_1e21_V_per_m2": 0.0}, "Ge2": {"Vzz_1e21_V_per_m2": 19.0, "asymmetry": 0.79, "Vzz_axis": "at 87° to its shortest bond (to Ru)", "isotope": "73Ge", "quadrupole_coupling_size_MHz": 89.9, "highest_NQR_line_MHz": 14.2}}}, "structure": {"cell": {"a": 8.944}, "sites": [["Tm", "6c", 0.25, 0, 0.5], ["Ru", "8e", 0.25, 0.25, 0.25], ["Ge", "2a", 0, 0, 0], ["Ge", "24k", 0, 0.1459, 0.2992]], "relaxed_in": "r²SCAN", "starting_structure": "a calculated one from the Materials Project"}, "ground_state": {"method": "r²SCAN", "program": "our DFT code", "energy_above_hull_meV_per_atom": 60, "magnetic_order_without_4f_moments": "none"}, "notes_on_the_results": {"notes": ["In 10²¹ V/m², Vzz comes out as +18.3 (asymmetry 0.00) at Tm. That isn't given as a value, since the 4f electrons are frozen as a round shell, which leaves out their own gradient.", "By Löwdin's projections, Ge2's p orbital along the axis of Vzz holds 0.71 electrons, and the two across it 0.97 each on average. These counts move charge from anions to cations, so they compare only between sites with like neighbours, and to about 0.03 electron. In our tests such counts followed large changes of a gradient, but not always those of about 10%.", "At Ru, a coarser mesh of k-points may change the gradient by up to a quarter, or by 0.04 × 10²¹ V/m² where it is small."]}, "run_times": {"this_property": ["Our DFT code, r²SCAN single point with electric field gradients, 2 runs (40 atoms): 38 s (5×5×5 k-mesh) and 41 s (128 k-points) on 16 vCPUs (Intel Xeon).", "Our DFT code, r²SCAN single point (40 atoms, 128 k-points): 71 s on 16 vCPUs (Intel Xeon).", "Together these used 40 vCPU-minutes."]}}